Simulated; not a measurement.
{"material": "amorphous In₆₁Ga₃₂Zn₇ oxide", "nominal_atomic_percent": {"Ga": 12.98, "In": 24.75, "O": 59.43, "Zn": 2.84}, "how_its_cells_were_made": "The learned potential PET-MAD-S 1.6 cooled 6 melts of about 101 atoms (starting temperature 3300 to 3600 K) at 76 to 240 K/ps, with its pressure corrected to DFT's, to 45% of their starting temperature, and then to 300 K in a few ps. VASP, in r²SCAN+rVV10 without spin, then relaxed each glass's atoms and volume at 0 K. Springs kept the hot anions from pairing. So fast a quench leaves more disorder than a real glass has, and the composition may really crystallise or unmix.", "cells": 6, "density": {"method": "The volume that VASP's r²SCAN+rVV10 gave after the learned potential's quench.", "known_error": "It was 4% from the measured density (root mean square) in 45 oxide glasses and dense films.", "g_per_cm3": 6.31}, "thermal_conductivity": {"method": "Calculated by the harmonic theory of Allen and Feldman, in r²SCAN+rVV10 without spin, by our plane-wave PAW DFT code. That relaxed each cell's atoms again at its volume, to 0.003 eV/Å, and found its force constants by perturbation theory, at 500 eV and Γ. They were interpolated to 4×4×4 wavevectors, with the long-ranged forces of the Born charges. A mode's diffusivity sums its couplings to the others by the heat flux, and we gave that sum's delta function a Gaussian's standard deviation of 0.96 to 1 meV, which is four spacings of the lower half of the modes. The modes have Bose–Einstein statistics, and the structure is frozen at every temperature. Anharmonicity, the long free paths of sound waves, any electrons' heat and a film's interfaces are left out.", "known_error": "It usually reads low, and it failed its check on films. For about 55 bulk oxide glasses at room temperature, it gave a median 0.8 of the measured value, and 0.65 to 1.1 for eight in ten. About a quarter of those were measured as diffusivities, which we multiplied by our own heat capacities. For 19 oxide and nitride films the median was 0.8 too, but that range was 0.5 to 1.6, and it predicted the changes between one laboratory's films no better than assuming none. In–Zn and In–Ga–Zn oxides read 0.45 to 0.75, and no oxide of Hf or Zr could be checked. Other temperatures are nearly unchecked, and the cold values can be much lower still, as Si₃N₄'s was at 100 K.", "numerical_tests": "In tests on three to fourteen oxide cells each, other k-points, a higher cutoff or HSE06 moved the value at 300 K by under 2%. Twice the atoms moved Al₂O₃'s by 2%, and SiO₂'s by −1 ± 8%. VASP's force constants, with our own sum, agreed within 3% in two cells.", "at_300_k_w_per_m_k": 0.777, "its_standard_error_over_the_cells": 0.009, "by_cell_at_300_k_w_per_m_k": {"1": 0.797, "2": 0.776, "3": 0.809, "4": 0.764, "5": 0.764, "6": 0.748}, "thermal_diffusivity_at_300_k_mm2_per_s": 0.31, "by_temperature_w_per_m_k": {"100 K": 0.442, "150 K": 0.578, "200 K": 0.671, "250 K": 0.733, "300 K": 0.777, "400 K": 0.829, "500 K": 0.857, "600 K": 0.874}}, "minimum_thermal_conductivity": {"method": "Cahill and Pohl's formula, for comparison, with the speeds of sound from Voigt's averages of VASP's r²SCAN+rVV10 elastic constants. For those a learned potential proposed how the ions follow a strain.", "known_error": "For about 75 oxides and nitrides, the value at 300 K was a median 1.0 times the measured one, and 0.7 to 1.6 for eight in ten. Such cells' Young's moduli average about a fifth under the measured ones, so the speeds are probably a tenth low.", "longitudinal_and_transverse_speeds_km_per_s": [4.97, 2.52], "at_300_k_w_per_m_k": 0.91, "at_high_temperature_w_per_m_k": 1.0}, "thermodynamics": {"method": "Our harmonic sums over the same r²SCAN+rVV10 modes of our DFT code, at constant volume.", "known_error": "They weren't checked against measurements. They leave out anharmonicity, expansion, the glass transition and the configurational entropy.", "heat_capacity_j_per_g_k": {"100 K": 0.179, "150 K": 0.259, "200 K": 0.32, "250 K": 0.365, "300 K": 0.398, "400 K": 0.439, "500 K": 0.462, "600 K": 0.475}, "vibrational_entropy_at_300_k_j_per_k_and_mole_of_atoms": 21.7, "zero_point_energy_mev_per_atom": 63.2}, "vibrations": {"method": "Our sums over the same harmonic r²SCAN+rVV10 modes and Allen–Feldman diffusivities of our DFT code, with the cells pooled. A participation ratio is 1 where all atoms share a mode's energy equally.", "known_error": "They weren't checked against measurements. In four cells of various glasses, VASP's wavenumbers agreed within about 5 cm⁻¹ (root mean square). So small a cell describes the lowest band poorly, and overstates a localised mode's participation ratio.", "columns": ["per cent of the modes", "their mean diffusivity in mm²/s", "per cent of the conductivity at 300 K", "their mean participation ratio at Γ", "per cent of the infrared intensity at Γ, by the Born charges of every cell"], "by_wavenumber_per_cm": {"0 to 50": [1.9, 0.84, 6.5, 0.18, 0.3], "50 to 100": [9.1, 0.471, 17.6, 0.28, 1.3], "100 to 150": [11.8, 0.401, 19.1, 0.33, 2.3], "150 to 200": [10.1, 0.363, 14.3, 0.38, 4.6], "200 to 250": [9.0, 0.291, 9.8, 0.39, 6.4], "250 to 300": [7.6, 0.222, 6.0, 0.37, 7.7], "300 to 350": [6.5, 0.21, 4.6, 0.3, 7.5], "350 to 400": [5.8, 0.227, 4.2, 0.27, 12.6], "400 to 450": [6.1, 0.235, 4.2, 0.25, 15.5], "450 to 500": [6.0, 0.25, 4.1, 0.25, 12.5], "500 to 550": [6.1, 0.234, 3.6, 0.24, 9.8], "550 to 600": [5.7, 0.193, 2.5, 0.21, 6.9], "600 to 650": [5.3, 0.164, 1.8, 0.18, 5.2], "650 to 700": [4.8, 0.13, 1.2, 0.13, 4.0], "700 to 750": [2.8, 0.077, 0.4, 0.08, 2.2], "750 to 800": [1.3, 0.02, 0.0, 0.03, 0.9], "800 to 850": [0.1, 0.007, 0.0, 0.02, 0.2]}}, "dielectric_response": {"method": "Perturbation theory in r²SCAN+rVV10 by our DFT code, on a shifted 2×2×2 mesh, with the ions' part from the harmonic modes at Γ. One soft mode can dominate that part in a cell, so these are medians over every cell.", "known_error": "These weren't themselves checked against measurements. In 356 oxide cells both constants were a median 2% above those of a method in VASP, whose static constant erred by about 25% against measured oxides. That one was 1.6 to 1.8 times too high for five of nine films with much La or Zr, and only 0.4 to 0.6 of the four highest measured constants, those of Nb₂O₅, SrTa₂O₆, LaLuO₃ and a bismuth borate.", "electronic_dielectric_constant": 4.19, "static_dielectric_constant": 14.9, "mean_born_charges_e": {"Ga": 2.94, "In": 3.24, "O": -2.09, "Zn": 2.17}}, "notes_on_the_results": {"remarks": ["2 of the 6 melts showed Bragg peaks at first, and ended amorphous only when cooled again, faster."]}, "run_times": ["r²SCAN+rVV10 relaxation, perturbation theory with a field and Allen–Feldman sums in our DFT code, 6 runs (99 to 101 atoms): 591 to 748 s each on 16 vCPUs (AMD EPYC)."]}